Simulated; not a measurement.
{"formula": "BaCu3", "space_group": "P6_3/mmc", "property": "optical response and colour of a metal", "method": {"name": "r²SCAN", "program": "dft", "known_error": "In our tests on 21 metals, its reflectance near 633 nm missed the measured one by 4 percentage points in the median, but by 19 to 28 in copper, TiN and AuAl₂, and in an earlier test by 38 in VN."}, "notes": ["The spectrum is that of independent particles, without local fields or spin–orbit coupling. The free electrons' damping isn't calculated, but taken as 0.1 eV. The transitions between bands are smeared by 0.1 eV, and their lifetimes, which would smooth peaks and dips, are left out.", "A reflectance is a flat surface's at normal incidence, and the colour is that of its mirror reflection in daylight. They and ε are means over polarisations. The film is free-standing and has that mean ε, and the sunlight is AM1.5G. The sphere is far smaller than the wavelength, and a value for a range is a mean over photon energy. The dip is the lowest clear local minimum from 390 to 750 nm, and its place is only rough.", "r²SCAN puts the filled d bands of Cu too high, so any transitions from them begin too low, in a true metal by some tenths of an eV.", "The lowest plasmon is taken as the first energy at which ε₁ rises through zero with an ε₂ under 2, or under 5 if that zero is sharp. The strongest peak of energy loss can lie far higher."], "values": {"unscreened_plasma_energy_of_free_electrons_eV": 3.9, "least_unscreened_plasma_energy_over_polarisations_eV": 2.32, "polarisation_of_plasmon_and_onset": "across c", "lowest_plasmon_eV": 6.99, "interband_onset_eV": null, "reflectance_percent": {"450 nm": 51, "550 nm": 50, "633 nm": 58, "650 nm": 60}, "permittivity_at_633_nm": {"ε1": -6.8, "ε2": 8.2}, "dip_in_reflectance": {"wavelength_nm": 390, "reflectance_percent": 46}, "interband_ε2": {"0.5 eV": 90, "0.75 eV": 58, "1 eV": 28, "1.25 eV": 19, "1.5 eV": 15, "2 eV": 7.9, "3 eV": 6.3, "5 eV": 4.4}, "plasmonic_quality_−ε1/ε2_at_633_nm": 0.82, "colour_CIELAB": {"L*": 77, "a*": 4, "b*": 1, "C*": 4}, "sunlight_absorbed_by_an_opaque_piece_percent": 39, "daylight_through_a_10_nm_film_percent": 45, "width_of_hyperbolic_range_eV": 0.0, "absorption_of_a_small_sphere_in_water_um2_per_um3": {"400 to 700 nm": 24, "700 to 1350 nm": 6.5}, "mean_interband_ε2_from_800_to_2500_nm": 39}, "structure": {"cell": {"a": 4.237, "c": 10.966}, "sites": [["Ba", "2c", "1/3", "2/3", 0.25], ["Cu", "2a", 0, 0, 0], ["Cu", "4f", "1/3", "2/3", 0.5296]], "relaxed_in": "r²SCAN", "starting_structure": "a calculated one from the Alexandria database"}, "ground_state": {"method": "r²SCAN", "program": "dft", "energy_above_hull_meV_per_atom": 0, "magnetic_order": "none"}, "notes_on_the_results": {"notes": ["The free electrons' plasma energy is 3.90 eV (4.5 across c and 2.3 along c). The plasmon is given for light polarised across c, where the crystal conducts best. With the transitions between bands, the lowest plasmon lies at 6.99 eV, where that polarisation's ε₁ rises through zero and ε₂, with the free electrons' part, is 1.5. By axis, the lowest plasmons are: 6.99 eV across c and none under 8 eV (a zero at 1.39 eV is too damped) along c.", "Up to 8 eV, the mean ε₂ of the transitions between bands has a local peak of 92 at 0.5 eV. For light polarised across c, the ε₂ of the transitions between bands is already over 1 at 0.3 eV, the lowest energy that is looked at, so no onset is given. A clear window, in which it stays under 1 just above the plasmon, is looked for only where the plasmon lies under 5 eV.", "At 633 nm, by axis, ε is −11 + 8.9i across c and 2.7 + 6.9i along c. Depending on the polarisation, it reflects 73% across c and 30% along c, a contrast of 42 points by the unrounded values.", "The absorption of a small sphere of it in water has no strong, clear peak between 0.5 and 5 eV, but rises to 102 μm² per μm³ by 5 eV. The sphere's plasmon needs ε₁ near −3.5 and a small ε₂.", "From 1.40 eV to 3.97 eV, ε₁ is negative for one polarisation and positive for another, and that is the widest of several such stretches. But to count as hyperbolic it has to be larger in size than ε₂ in both, and no such range is 0.05 eV wide. Within that stretch it comes nearest at 2.72 eV, where ε is −6.5 + 7.8i across c and 5.9 + 7.1i along c."]}, "run_times": {"this_property": ["r²SCAN single point with independent-particle optics (8 atoms, 400 k-points, 128 bands, k·p interpolation between the k-points): 97 s on 4 vCPUs (Intel Xeon)."]}}